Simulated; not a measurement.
{"material": "amorphous SiO₂/largely crystalline HfO₂ with an oxide layer of 75% Pr and 25% Gd", "family": "dipole layers between amorphous silica and largely crystalline hafnia", "design": {"dopant": "Pr", "codopant": "Gd", "share": 25}, "added_cations_1e14_per_cm2": {"Gd": 1.81, "Pr": 5.44}, "method": "Learned potentials made this structure. NEP89 quenched the two films, and PET-MAD relaxed them, and then, with every mass set to 25 u, melted the middle of the stack at 5000 K, held it at 3200 K for 4.5 ps, cooled it to 1400 K in 9 ps and then to 100 K, and relaxed it. r²SCAN in VASP at 420 eV (PAW, Γ point, dipole correction) then relaxed it for up to 12 steps, towards 0.12 eV/Å. Atoms tagged 0 stayed where the potentials put them, and those tagged 2 moved as one body. A threshold shift is the vacuum step of a blank, which is the same stack with a layer of HfO₂, less this stack's. The learned potential is poor for open 4f shells, so it melted Y in place of Gd, and only the DFT relaxation tells the two apart. There Gd is trivalent, with its 4f electrons held in the core, so their levels are left out of the gap. The learned potential is poor for open 4f shells, so it melted La in place of Pr, and only the DFT relaxation tells the two apart. There Pr is trivalent, with its 4f electrons held in the core, so their levels are left out of the gap. Our DFT code has no PAW file of Eu, Gd or Yb with 4f in the core, so VASP calculated these cells. The undoped ones are our DFT code's.", "check_against_measurements": "This method missed its check: for six elements, differences between mean shifts were 0.32 V off, where 0.25 was allowed and predicting no change gives 0.44. That supports a large change's direction, and not its size. The other quantities are unchecked. Measured with Gd alone, in other stacks: about −0.35 V from a cap of unknown dose, though +0.11 V without the gate's silicon overlayer (Caraveo-Frescas et al., Applied Physics Letters, 2012). No measured shift was compared for Pr.", "limits": "There is no silicon channel, gate metal or fixed charge, and the layer was put at the interface by hand. The potentials have no explicit long-range electrostatics. PET-MAD's energies favour large dipoles more than r²SCAN's do, so it probably exaggerates differences between layers. The slab's free faces can set its gap. The melt's height is fixed by an assumed volume for each oxide, which the added thickness mostly repeats.", "note": "This is one small glass. Its step scatters from glass to glass by 0.6 to 1.2 V, depending on the layer, so only the mean of many is a prediction. A state's shares are of its weight inside VASP's PAW spheres, and another division would give other shares.", "caution": "Some of these results are doubtful; see the notes after them.", "zero_of_the_shifts": "The blank only adds HfO₂ to HfO₂, which should shift nothing, yet its vacuum step lies 0.26 ± 0.05 V from that of the stack with no layer, for an unknown cause. So the zero of these shifts is unsure by about that much, and those from the blank were mostly more negative than the measured ones.", "threshold_shift_of_all_cells_V": {"mean": -0.551, "standard_error": 0.065, "cells": 128, "mean_from_the_stack_with_no_layer": -0.287}, "r2SCAN": {"vacuum_step_hafnia_less_silica_eV": -0.838, "slab_gap_eV": 4.182, "highest_filled_state_shares": {"Si": 0.0, "O": 0.94, "Hf": 0.04, "Gd": 0.01, "Pr": 0.02}, "lowest_empty_state_shares": {"Si": 0.0, "O": 0.18, "Hf": 0.72, "Gd": 0.03, "Pr": 0.07}, "threshold_shift_V": -1.245, "largest_force_left_eV_per_angstrom": 0.161, "dopants": {"Gd": {"effective_coordination_number": 6.19, "oxygen_bond_angstrom": 2.301, "share_of_its_oxygens_on_Si": 0.15, "share_of_its_oxygens_on_Hf": 1.0}, "Pr": {"effective_coordination_number": 5.6, "oxygen_bond_angstrom": 2.423, "share_of_its_oxygens_on_Si": 0.42, "share_of_its_oxygens_on_Hf": 0.68}}, "Si_O_Si_bridges": 39, "oxygens_on_one_Si": 18, "O_O_bonds": 0}, "structure_from_the_learned_potentials": {"cell_angstrom": [10.5, 10.5, 29.0], "elements": "Si Si Si O O Si O Si O O O O O Si O Si O Si O O O Si O O Si O O O O O Si Si Si O Si Si O Si O O O O Si O Si O O O O O Si Si O O O Si Si O O O Si O O Si O O O O O O O O Hf O O O Hf O O O O O O O O O O O Hf Hf O O O O Hf O Hf Hf Hf Hf Hf O O O O Hf O Hf O Hf Hf O O O O Hf O O Hf O Hf Hf Hf O O Hf Hf O Hf Hf O O O O Hf O O O O O O O O O O O Gd Gd O O O Pr O O O Pr Pr O O Pr O Pr O Pr", "tags": "10000010011110101010001000001111110011000001101000111111111011110110100012221221221222211111122111212121121212221121112221122111221221211122122111111111111111111111", "positions_angstrom": [[4.477, 6.411, 11.693], [4.351, 6.326, 8.605], [2.448, 8.462, 7.756], [2.838, 4.144, 5.916], [7.627, 9.33, 5.058], [5.653, 1.527, 7.505], [4.82, 0.984, 8.857], [7.677, 0.293, 5.752], [6.146, 0.677, 6.186], [7.038, 4.263, 13.832], [8.675, 6.686, 12.138], [3.951, 6.547, 10.165], [4.026, 7.67, 12.66], [7.079, 5.138, 5.858], [8.113, 9.299, 11.822], [1.261, 4.443, 6.166], [2.613, 4.109, 10.076], [0.442, 7.311, 6.106], [5.707, 9.656, 13.172], [1.574, 8.473, 6.372], [0.241, 3.421, 5.364], [9.214, 2.897, 5.681], [7.664, 4.263, 11.336], [8.537, 1.519, 5.022], [8.112, 7.9, 5.688], [5.745, 7.101, 8.446], [7.882, 7.853, 7.309], [10.353, 6.924, 7.557], [0.236, 3.169, 9.962], [0.495, 0.852, 11.395], [0.239, 7.249, 9.126], [9.269, 8.222, 11.607], [7.556, 5.872, 11.242], [0.613, 5.847, 9.86], [7.291, 6.694, 8.298], [4.309, 4.074, 6.594], [9.43, 3.538, 13.1], [4.841, 8.493, 13.865], [3.362, 9.729, 8.104], [4.557, 2.524, 6.907], [8.149, 4.062, 5.297], [8.451, 0.153, 7.17], [8.473, 1.536, 8.039], [9.69, 8.055, 10.037], [3.248, 0.374, 9.254], [7.405, 5.312, 7.45], [1.475, 8.306, 9.051], [3.285, 7.091, 7.67], [7.002, 2.208, 8.108], [9.685, 7.836, 5.254], [6.126, 0.359, 17.285], [7.828, 3.368, 12.723], [7.874, 6.32, 9.726], [3.895, 5.02, 12.263], [7.374, 1.833, 12.591], [3.045, 8.7, 16.165], [0.357, 1.548, 9.96], [9.357, 1.139, 9.352], [10.096, 3.614, 15.755], [4.376, 4.826, 8.029], [3.239, 3.665, 11.551], [6.098, 6.404, 11.696], [4.38, 2.541, 11.423], [1.151, 4.374, 9.407], [0.984, 4.418, 7.785], [1.792, 1.155, 9.118], [3.437, 10.359, 10.772], [9.368, 2.627, 7.279], [0.068, 8.536, 12.52], [7.318, 6.586, 5.124], [1.026, 5.926, 5.528], [5.529, 4.662, 5.669], [4.446, 9.918, 19.402], [3.838, 6.394, 22.156], [6.325, 1.148, 23.915], [3.838, 9.894, 22.158], [9.883, 2.973, 19.63], [6.367, 6.395, 21.958], [1.12, 6.39, 21.979], [9.916, 9.407, 15.429], [6.324, 4.646, 23.912], [3.525, 1.14, 23.976], [0.784, 4.125, 18.634], [8.764, 8.142, 23.978], [1.079, 4.641, 23.935], [6.325, 8.151, 23.908], [9.094, 2.887, 22.164], [4.501, 0.567, 17.415], [0.651, 9.804, 19.83], [9.458, 8.195, 16.949], [4.715, 3.239, 18.304], [7.502, 4.538, 16.372], [6.506, 10.043, 15.954], [6.366, 9.901, 21.954], [2.376, 6.391, 23.559], [4.142, 8.348, 17.333], [1.03, 5.97, 19.85], [0.7, 3.21, 13.966], [10.212, 1.139, 22.458], [2.778, 3.513, 18.396], [7.617, 9.892, 23.543], [9.743, 2.009, 17.942], [1.121, 9.892, 21.978], [10.127, 6.379, 16.631], [4.467, 2.544, 15.184], [2.376, 2.89, 23.558], [2.495, 10.027, 19.364], [10.209, 4.639, 22.461], [5.792, 6.232, 17.707], [7.617, 6.392, 23.545], [2.376, 9.892, 23.559], [9.094, 9.89, 22.162], [0.056, 7.929, 20.304], [9.842, 4.926, 20.409], [6.369, 2.89, 21.956], [6.067, 2.862, 19.655], [10.225, 9.701, 18.086], [1.54, 1.366, 14.583], [7.617, 2.888, 23.544], [3.524, 8.141, 23.975], [4.956, 4.644, 22.439], [3.278, 1.194, 15.846], [1.495, 5.812, 16.305], [1.122, 2.886, 21.976], [3.84, 2.893, 22.16], [8.444, 2.814, 16.666], [6.336, 7.97, 16.874], [1.798, 6.856, 18.278], [4.955, 8.145, 22.437], [4.957, 1.144, 22.438], [2.123, 2.056, 17.193], [1.08, 8.143, 23.936], [8.763, 4.638, 23.976], [1.245, 5.051, 14.492], [10.21, 8.142, 22.461], [5.561, 4.725, 20.262], [10.34, 1.124, 20.352], [7.966, 7.679, 18.206], [1.081, 1.143, 23.936], [8.767, 1.138, 23.977], [6.267, 9.642, 18.385], [9.094, 6.391, 22.166], [3.523, 4.643, 23.974], [5.058, 1.152, 20.259], [2.017, 3.2, 12.488], [2.779, 4.973, 19.943], [4.044, 6.487, 18.91], [0.222, 0.673, 16.433], [8.735, 1.372, 15.386], [2.308, 7.41, 15.571], [2.114, 9.939, 16.527], [8.872, 5.6, 14.695], [6.87, 1.721, 17.7], [7.934, 7.705, 15.61], [7.957, 3.549, 19.27], [7.54, 6.012, 19.799], [5.331, 4.579, 15.603], [3.708, 9.41, 14.751], [5.4, 7.431, 14.959], [1.755, 9.984, 12.537], [4.744, 8.118, 20.219], [8.05, 10.076, 14.071], [3.145, 4.867, 17.018], [5.734, 0.776, 11.357]]}, "structure_after_r2SCAN": {"cell_angstrom": [10.5, 10.5, 29.0], "elements": "Si Si Si O O Si O Si O O O O O Si O Si O Si O O O Si O O Si O O O O O Si Si Si O Si Si O Si O O O O Si O Si O O O O O Si Si O O O Si Si O O O Si O O Si O O O O O O O O Hf O O O Hf O O O O O O O O O O O Hf Hf O O O O Hf O Hf Hf Hf Hf Hf O O O O Hf O Hf O Hf Hf O O O O Hf O O Hf O Hf Hf Hf O O Hf Hf O Hf Hf O O O O Hf O O O O O O O O O O O Gd Gd O O O Pr O O O Pr Pr O O Pr O Pr O Pr", "tags": "10000010011110101010001000001111110011000001101000111111111011110110100012221221221222211111122111212121121212221121112221122111221221211122122111111111111111111111", "positions_angstrom": [[4.448, 6.524, 11.659], [4.351, 6.326, 8.605], [2.448, 8.462, 7.756], [2.838, 4.144, 5.916], [7.627, 9.33, 5.058], [5.653, 1.527, 7.505], [4.817, 0.973, 8.847], [7.677, 0.293, 5.752], [6.146, 0.677, 6.186], [7.199, 4.085, 13.975], [8.654, 6.726, 12.122], [3.923, 6.61, 10.137], [3.941, 7.791, 12.574], [7.079, 5.138, 5.858], [8.188, 9.344, 11.705], [1.261, 4.443, 6.166], [2.669, 4.165, 9.998], [0.442, 7.311, 6.106], [5.745, 9.707, 12.954], [1.574, 8.473, 6.372], [0.241, 3.421, 5.364], [9.214, 2.897, 5.681], [7.473, 4.352, 11.394], [8.537, 1.519, 5.022], [8.112, 7.9, 5.688], [5.745, 7.101, 8.446], [7.882, 7.853, 7.309], [10.353, 6.924, 7.557], [0.268, 3.184, 9.965], [0.487, 0.896, 11.415], [0.248, 7.242, 9.116], [9.31, 8.234, 11.535], [7.489, 5.952, 11.248], [0.627, 5.854, 9.864], [7.291, 6.694, 8.298], [4.309, 4.074, 6.594], [9.47, 3.604, 12.815], [4.84, 8.622, 13.706], [3.362, 9.729, 8.104], [4.557, 2.524, 6.907], [8.149, 4.062, 5.297], [8.451, 0.153, 7.17], [8.473, 1.536, 8.039], [9.644, 8.035, 9.955], [3.222, 0.374, 9.256], [7.405, 5.312, 7.45], [1.478, 8.306, 9.049], [3.285, 7.091, 7.67], [7.002, 2.208, 8.108], [9.685, 7.836, 5.254], [6.093, 0.559, 17.013], [7.849, 3.353, 12.662], [7.849, 6.317, 9.727], [3.954, 5.101, 12.219], [7.417, 1.824, 12.427], [3.069, 8.917, 15.965], [0.356, 1.561, 9.971], [9.36, 1.16, 9.349], [10.07, 3.658, 15.459], [4.376, 4.826, 8.029], [3.331, 3.753, 11.463], [6.071, 6.588, 11.699], [4.471, 2.643, 11.324], [1.172, 4.389, 9.402], [0.984, 4.418, 7.785], [1.775, 1.154, 9.103], [3.425, 10.404, 10.785], [9.368, 2.627, 7.279], [0.154, 8.456, 12.386], [7.318, 6.586, 5.124], [1.026, 5.926, 5.528], [5.529, 4.662, 5.669], [4.436, 10.121, 19.118], [3.865, 6.584, 21.805], [6.352, 1.338, 23.564], [3.865, 10.083, 21.807], [9.867, 3.166, 19.301], [6.394, 6.584, 21.607], [1.147, 6.58, 21.628], [9.999, 9.553, 15.122], [6.351, 4.835, 23.562], [3.552, 1.33, 23.625], [0.778, 4.326, 18.28], [8.792, 8.332, 23.628], [1.106, 4.83, 23.584], [6.352, 8.34, 23.557], [9.121, 3.077, 21.813], [4.47, 0.759, 17.17], [0.647, 9.998, 19.516], [9.481, 8.39, 16.661], [4.738, 3.546, 17.937], [7.625, 4.838, 16.34], [6.442, 10.21, 15.692], [6.394, 10.091, 21.603], [2.403, 6.581, 23.208], [4.166, 8.562, 17.126], [1.01, 6.159, 19.511], [0.695, 3.347, 13.722], [10.239, 1.329, 22.108], [2.768, 3.728, 18.075], [7.644, 10.082, 23.192], [9.611, 2.225, 17.644], [1.148, 10.082, 21.627], [10.174, 6.584, 16.387], [4.444, 2.755, 15.01], [2.403, 3.079, 23.207], [2.492, 10.22, 19.083], [10.236, 4.828, 22.11], [5.825, 6.44, 17.486], [7.644, 6.582, 23.194], [2.403, 10.081, 23.208], [9.121, 10.08, 21.811], [0.073, 8.116, 19.974], [9.842, 5.119, 20.066], [6.396, 3.08, 21.605], [6.042, 3.076, 19.336], [10.199, 9.902, 17.796], [1.563, 1.502, 14.329], [7.644, 3.078, 23.194], [3.552, 8.331, 23.624], [4.983, 4.833, 22.088], [3.27, 1.386, 15.597], [1.54, 6.061, 16.011], [1.149, 3.075, 21.626], [3.867, 3.082, 21.809], [8.37, 2.982, 16.312], [6.374, 8.181, 16.66], [1.833, 7.054, 17.976], [4.982, 8.335, 22.086], [4.984, 1.333, 22.088], [2.108, 2.256, 16.93], [1.108, 8.332, 23.585], [8.79, 4.828, 23.626], [1.067, 5.261, 14.26], [10.237, 8.331, 22.11], [5.519, 4.924, 19.958], [10.366, 1.331, 20.01], [7.995, 7.89, 17.936], [1.108, 1.333, 23.585], [8.794, 1.328, 23.626], [6.281, 9.868, 18.13], [9.122, 6.581, 21.816], [3.55, 4.833, 23.623], [5.044, 1.377, 19.927], [2.088, 3.325, 12.37], [2.727, 5.113, 19.65], [4.077, 6.655, 18.733], [0.189, 0.9, 16.153], [8.677, 1.474, 15.115], [2.35, 7.649, 15.293], [2.114, 10.136, 16.298], [8.96, 5.72, 14.528], [6.811, 1.954, 17.382], [7.952, 7.939, 15.349], [7.921, 3.729, 19.077], [7.568, 6.15, 19.454], [5.4, 4.744, 15.607], [3.754, 9.624, 14.552], [5.402, 7.564, 14.797], [1.745, 10.004, 12.578], [4.781, 8.343, 19.94], [8.036, 10.165, 13.891], [3.139, 5.069, 16.687], [5.733, 0.81, 11.235]]}, "notes_on_the_results": {"known_limit": "Where our DFT code holds a lanthanide's 4f shell in the core, it uses pslibrary's PAW files with an added f projector. That projector was set by agreement with VASP, so a repeat in VASP isn't wholly independent. "}, "run_times": ["melt and quench of 2 cells with the learned potential PET-MAD, 64 runs (164 atoms): 1,934 to 5,823 s each on 4 vCPUs (AMD EPYC, Intel Xeon).", "r²SCAN relaxation in VASP, 128 runs (164 atoms): 898 to 4,539 s each on 16 vCPUs (AMD EPYC, Intel Xeon).", "HSE06 single point in VASP, 4 runs (164 atoms): 1,324 to 2,390 s each on 16 vCPUs (AMD EPYC, Intel Xeon)."]}